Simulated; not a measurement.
{"formula": "Tl2Ce2MnS6", "space_group": "C2/m", "property": "relaxed structure and formation energy", "method": {"name": "r²SCAN+rVV10", "program": "our DFT code", "known_error": "On compounds with a large volume per atom in our tests, it missed measured formation enthalpies by 0.06 eV per atom and volumes by 1.7% on average. Its competing phases and elements may have used any of our builds. Put on one zero, their energies agreed within 0.13 meV per atom in nine of ten, but about one magnetic run in fifty ended in another state."}, "notes": ["A learned potential took the relaxation's first steps, and DFT finished it. No distortion of lower symmetry was looked for, except any that an order of spins or orbitals brings, so the crystal may be unstable against one.", "The values with spin–orbit coupling rest on a further run, with no atom moved and the spins started along c. All the others leave it out. In our tests on six compounds, our DFT code and VASP differed by 0.01 eV per atom on average in the coupling's effect on the formation energy.", "The hull is built from a list of measured and predicted phases of these elements, in the same method. Most of those were relaxed by a learned potential and then loosely by DFT, which in a few left the potential's cell as it was.", "In our tests the cohesive energies of 22 transition metals missed by 0.4 eV per atom on average, and a compound carries its elements' errors in proportion.", "Without spin–orbit coupling, which lowers free atoms of Tl, Pb, Bi and Po, the cohesive energy is too high.", "A label such as S1 counts that element's sites, in the structure's order.", "Our list of phases has no other structure of this formula, so none was compared.", "r²SCAN leaves the 4f electron of trivalent Ce at the Fermi level, which can make an insulator a metal. A partly filled 4f shell has several states in r²SCAN, and a calculation can end in one that is up to 0.1 eV per atom above the lowest.", "Without a U, the gap in r²SCAN+rVV10 of a compound with moments on an open d shell can be several times too narrow.", "r²SCAN+rVV10 can choose the wrong magnetic order, or give one to a crystal that really has none."], "caution": "Some of these results are doubtful; see the notes after them.", "values": {"formation_energy_eV_per_atom": -1.38, "energy_above_hull_meV_per_atom": 86, "cohesive_energy_eV_per_atom": 4.59, "band_gap_eV": 0.59, "gap_is_direct": false, "least_direct_gap_eV": 0.6, "density_g_per_cm3": 5.22, "volume_Å3_per_atom": 27.1, "magnetic_order": "ferromagnetic", "kind_of_order_is_decided_in_this_method": true, "net_moment_μB_per_formula_unit": 5.0, "formation_energy_with_spin_orbit_eV_per_atom": -1.355, "band_gap_with_spin_orbit_eV": 0.54, "dimensions_of_bonding": 3, "is_polar": false, "nearest_neighbours_Å": {"Mn–S": 2.57, "Ce–S": 2.72, "Tl–S": 3.17}, "neighbours": {"Tl": "6 S (2 at 3.17, 2 at 3.18 and 2 at 3.23 Å) [TlS₆ octahedron, angles 73 to 106°]", "Ce": "6 S (4 at 2.72 and 2 at 2.73 Å) [CeS₆ octahedron, angles 83 to 96°]", "Mn": "6 S (2 at 2.57 and 4 at 2.66 Å) [MnS₆ octahedron]", "S1": "1 Mn at 2.57 Å, 2 Ce at 2.73 Å and 2 Tl at 3.18 Å", "S2": "1 Mn at 2.66 Å, 2 Ce at 2.72 Å and 2 Tl at 3.17 and 3.23 Å"}, "shortest_distances_of_other_pairs_Å": {"Ce–Ce": 3.92, "Tl–Tl": 3.93, "Ce–Mn": 3.93}, "lowest_mixture_of_other_formulas": [{"formula": "Tl4CeS4", "space_group": "C2/m", "share_of_atoms": 0.36, "formation_energy_eV_per_atom": -1.008, "structure_is_from": "Alexandria"}, {"formula": "Ce3S5", "space_group": "Pnma", "share_of_atoms": 0.262, "formation_energy_eV_per_atom": -2.321, "structure_is_by_analogy": true}, {"formula": "TlCe2S6", "space_group": "Immm", "share_of_atoms": 0.196, "formation_energy_eV_per_atom": -1.504, "structure_is_by_analogy": true}, {"formula": "MnS", "space_group": "F-43m", "share_of_atoms": 0.182, "formation_energy_eV_per_atom": -1.103, "structure_is_from": "the Materials Project"}], "energy_above_that_mixture_meV_per_atom": 86}, "structure": {"cell": {"a": 6.824, "b": 11.801, "c": 7.738, "beta": 106.93}, "sites": [["Tl", "4g", 0, 0.1665, 0], ["Ce", "4h", 0, 0.334, 0.5], ["Mn", "2c", 0, 0, 0.5], ["S", "4i", 0.2509, 0, 0.308], ["S", "8j", 0.2278, 0.1634, 0.6968]], "relaxed_in": "r²SCAN+rVV10", "before_relaxation": {"source": "a calculated one from the Alexandria database", "space_group": "C2/m", "cell": {"a": 6.848, "b": 11.897, "c": 7.844, "beta": 106.82}, "sites": [["Tl", "4g", 0, 0.1672, 0], ["Ce", "4h", 0, 0.3344, 0.5], ["Mn", "2c", 0, 0, 0.5], ["S", "4i", 0.2472, 0, 0.3127], ["S", "8j", 0.2252, 0.1633, 0.6929]]}}, "notes_on_the_results": {"notes": ["Through its 6 S, Tl shares edges with 3 Tl, 4 Ce and 2 Mn, and corners with 4 Ce and 2 Mn. Through its 6 S, Ce shares edges with 4 Tl, 3 Ce and 3 Mn, and corners with 4 Tl. Through its 6 S, Mn shares edges with 4 Tl and 6 Ce, and corners with 4 Tl.", "The formation energy is relative to hcp Tl, fcc Ce, antiferromagnetic δ-Mn (lower in r²SCAN+rVV10 than its usual form) and orthorhombic S₈.", "The MnS in the mixture lies 13 meV per atom below its usual form, which is in space group Fm-3m (COD 9008675).", "The band gap is indirect, from a point near k = (0, 0.58, 0) to Γ. Both edges of the gap belong to the majority spin. The least direct gap within one spin lies at a point near k = (0, 0.58, 0). Here k is in the reciprocal axes of the conventional cell.", "Spin–orbit coupling changes the gap by at most a third, and on average narrows the direct gaps by under a third of the least one, so the bands are taken not to be inverted by it.", "Its Ce comes out tetravalent, with no moment, which is doubtful in a compound without N, O, F or Cl: in our tests Ce was trivalent in all 30 such compounds that had a gap and a measured structure, though most of their formulas ask for that. So the real crystal, if it exists, may have moments on Ce, and then a narrower gap or none, whatever the method's usual error."]}, "run_times": {"relaxation_and_ground_state": ["The learned potential PET-OMat, first guess at the structure, which DFT may not use (11 atoms): 12 s on 4 vCPUs (AMD EPYC).", "Our DFT code, r²SCAN+rVV10 single point, 3 runs (11 atoms, spin-polarised): from 15 s (45 k-points, light settings) to 20 s (40 k-points) on 4 vCPUs (Intel Xeon), summing to 51 s.", "Our DFT code, r²SCAN+rVV10 single point, 9 runs (spin-polarised): from 11 s (11 atoms, 4×4×4 k-mesh, light settings) to 28 s (44 atoms, 12 k-points, light settings) on 16 vCPUs (Intel Xeon), summing to 2.5 min.", "Our DFT code, r²SCAN+rVV10 relaxation, 4 runs (spin-polarised): from 21 s (11 atoms, 160 k-points, 2 steps) to 52 s (22 atoms, 96 k-points, 2 steps) on 16 vCPUs (Intel Xeon), summing to 2.0 min.", "Our DFT code, r²SCAN+rVV10 single point with band energies, 3 runs (11 atoms, spin-polarised): from 20 s (45 k-points, bands at 17 k-points) to 43 s (192 k-points, bands at 115 k-points) on 16 vCPUs (Intel Xeon), summing to 99 s.", "Our DFT code, r²SCAN+rVV10+SOC single point with band energies, 2 runs (11 atoms, 45 k-points): 24 s (bands at 17 k-points) and 28 s (with a search for the band edges over many further k-points) on 16 vCPUs (Intel Xeon).", "Together these used 1.9 vCPU-hours."]}}